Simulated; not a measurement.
{"formula": "Ca3Pt", "space_group": "Pnma", "property": "Bader charges", "method": {"name": "r²SCAN, with Bader's analysis of the density", "program": "our DFT code", "known_error": "In our tests on over 100 crystals, our DFT code's and VASP's mean charges of an element differed by 0.01 e in the median, and by about 0.3 e at most, in perchlorates, where our DFT code's match a calculation with all the electrons."}, "notes": ["A Bader charge is not an oxidation state: in a salt it's usually smaller, and in an alloy it also counts how the atoms share the space.", "Our own script averages the atoms' charges, and gives any maximum of the density on a bond between two like atoms of a non-metal or metalloid to those atoms.", "Electrons between the atoms, as in an electride, count as an atom's unless the density has a maximum there.", "The values leave out spin–orbit coupling."], "values": {"mean_charges_e": {"Ca": 1.09, "Pt": -3.27}, "mean_basin_volumes_Å3": {"Ca": 20.5, "Pt": 59.9}}, "structure": {"cell": {"a": 7.723, "b": 9.502, "c": 6.616}, "sites": [["Ca", "4c", 0.0421, 0.25, 0.1448], ["Ca", "8d", 0.1673, 0.0666, 0.6639], ["Pt", "4c", 0.3745, 0.25, 0.9567]], "relaxed_in": "r²SCAN", "starting_structure": "a calculated one from the Alexandria database"}, "ground_state": {"method": "r²SCAN", "program": "our DFT code", "energy_above_hull_meV_per_atom": 5, "magnetic_order": "none"}, "run_times": {"this_property": ["Our DFT code, r²SCAN single point with Bader charges (16 atoms, 200 k-points): 11 s on 16 vCPUs (AMD EPYC)."]}}